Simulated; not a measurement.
{"formula": "MgAl2O4", "space_group": "Fd-3m", "property": "relaxed structure and ground state", "method": {"name": "optB86b-vdW", "program": "VASP 6.6.1", "in_general": "The crystal is relaxed with density functional theory in VASP, a plane-wave PAW code, using optB86b-vdW, a nonlocal van der Waals functional, with spin. DFT starts from a learned potential's guess (PET-MAD or PET-OMat) where that lies near the starting structure, and from the starting structure too where the guess goes far. A few collinear magnetic orders are tried wherever a moment survives, and the relaxation keeps the starting symmetry unless such an order lowers it. All this is at 0 K, for perfectly ordered crystals, without zero-point energy, spin–orbit coupling or a Hubbard U. VASP gives the energies, forces and stresses, and our own optimiser moves the atoms and the cell, with the stress corrected for the finite cutoff."}, "values": {"volume_Å3_per_atom": 9.59, "density_g_per_cm3": 3.52, "formation_energy_eV_per_atom": -3.178, "band_gap_eV": 5.34, "least_direct_gap_eV": 5.35, "magnetic_order": "none"}, "structure": {"origin_choice": 2, "cell": {"a": 8.129}, "sites": [["Mg", "8a", 0.125, 0.125, 0.125], ["Al", "16d", 0.5, 0.5, 0.5], ["O", "32e", 0.2634, 0.2634, 0.2634]], "relaxed_in": "optB86b-vdW", "starting_structure": "a measured one from the Crystallography Open Database", "before_relaxation": {"space_group": "Fd-3m", "origin_choice": 2, "cell": {"a": 8.09}, "sites": [["Mg", "8a", 0.125, 0.125, 0.125], ["Al", "16d", 0.5, 0.5, 0.5], ["O", "32e", 0.2633, 0.2633, 0.2633]]}}, "measured": ["Measured at an unlisted temperature: a = 8.090 Å (Finger et al., Physics and Chemistry of Minerals, 1986; COD 9005807). The relaxed volume is 1.4% larger. In the measured cell, the relaxed fractional coordinates put every atom within 0.01 Å of its measured place."], "notes_on_the_results": {"notes": ["Relaxed MgAl₂O₄: space group Fd-3m, 14 atoms in the primitive cell, 9.59 Å³ per atom, 3.52 g/cm³", "Neighbours: Mg has 4 O at 1.95 Å [MgO₄ tetrahedron]. Al has 6 O at 1.93 Å [AlO₆ octahedron, angles 83 to 97°]. O has 3 Al at 1.93 Å and 1 Mg at 1.95 Å. The shortest Al–Al distance is 2.87 Å, Mg–Al 3.37 Å and Mg–Mg 3.52 Å.", "Formation energy: −3.178 eV per atom, from hcp Mg (space group P6_3/mmc), fcc Al (space group Fm-3m) and O₂ molecules.", "Magnetism: no moments survive from a start with parallel spins.", "Band gap (optB86b-vdW): 5.34 eV, indirect, from a point near k = (0.24, 0.24, 0.05) to Γ. At their nearest, the two edges' k-points lie 0.26 Å⁻¹ apart. The least direct gap is 5.35 eV, at Γ. Here k is in the reciprocal axes of the conventional cell."]}, "run_times": {"this_calculation": ["VASP, optB86b-vdW single point, 2 runs (14 atoms): 35 s (4×4×4 k-mesh, spin-polarised, light settings) and 47 s (6×6×6 k-mesh) on 16 vCPUs (AMD EPYC).", "The learned potential PET-OMat, finite-difference Hessian to precondition DFT's relaxation (14 atoms): 8 s on 4 vCPUs (AMD EPYC).", "VASP, optB86b-vdW relaxation (14 atoms, 4×4×4 k-mesh, 4 steps): 2.0 min on 16 vCPUs (AMD EPYC).", "VASP, optB86b-vdW single point with band energies (14 atoms, 4×4×4 k-mesh, bands at 42 k-points): 49 s on 16 vCPUs (AMD EPYC).", "Together these used 68 vCPU-minutes."]}}